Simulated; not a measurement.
{"formula": "CaCeFeN3", "space_group": "P2_1/m", "property": "band gap", "method": {"name": "HSE06, without phonons or spin–orbit coupling", "program": "dft", "known_error": "In our tests on 44 magnetic insulators of 3d metals, HSE06 missed the measured gap, mostly an edge of absorption, by 0.7 eV on average, and was usually too wide."}, "notes": ["Whether the gap is direct is judged in the zone of the magnetic cell, which is 4 times as large as the crystal's primitive cell and folds its bands.", "HSE06 can open a false gap in a magnetic chalcogenide, pnictide or intermetallic compound of V, Cr, Fe, Co or Ni that is really a metal, or make a real gap far too wide: in one of our tests three times the measured one.", "The remaining notes are on the crystal's structure and ground state.", "r²SCAN can choose the wrong magnetic order, or give one to a crystal that really has none."], "caution": "The crystal's structure or ground state is in some doubt; see the notes after the results.", "values": {"band_gap_eV": 1.06, "gap_type": "indirect", "least_direct_gap_eV": 1.09}, "structure": {"cell": {"a": 7.052, "b": 3.479, "c": 7.595, "beta": 95.51}, "sites": [["Ca", "2e", 0.1515, 0.25, 0.1639], ["Ce", "2e", 0.6319, 0.25, 0.1751], ["Fe", "2e", 0.0788, 0.25, 0.5939], ["N", "2e", 0.1222, 0.25, 0.8404], ["N", "2e", 0.5911, 0.25, 0.8726], ["N", "2e", 0.8333, 0.25, 0.4745]], "relaxed_in": "r²SCAN", "starting_structure": "a calculated one from the Alexandria database"}, "ground_state": {"method": "r²SCAN", "program": "dft", "energy_above_hull_meV_per_atom": 97, "band_gap_eV": 0.32, "magnetic_order": "antiferromagnetic"}, "notes_on_the_results": {"notes": ["The remaining notes are on the crystal's structure and ground state.", "A non-collinear magnetic order, of which none was calculated, is likely to be lower.", "In its magnetic order, a distortion strains the crystal by up to 0.3% and shifts atoms by up to 0.04 Å, which is averaged out in the structure that is given."]}, "run_times": {"this_property": ["HSE06 single point with band energies (48 atoms, 12 k-points, bands at 6 k-points, spin-polarised): 31 min on 32 vCPUs (Intel Xeon)."]}}